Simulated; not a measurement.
{"formula": "CsScGeSe3", "space_group": "P2_1/m", "property": "band gap", "method": {"name": "HSE06, without phonons or spin–orbit coupling, but for the values that name the coupling", "program": "dft", "known_error": "In our tests on 150 semiconductors to which it gave 1 to 4 eV, HSE06 missed the measured gap by 0.3 eV on average, and was up to about 1 eV too narrow in ionic ones."}, "notes": ["HSE06's band edges were sought on its k-mesh, at points where the ground state's bands lie at or near their edges, and where its own levels pointed to a narrower gap. So a place that symmetry doesn't fix is usually taken from those bands, and is only rough.", "Coordinates of k are in the reciprocal axes of the conventional cell."], "structure": {"cell": {"a": 8.997, "b": 3.91, "c": 11.1, "beta": 113.91}, "sites": [["Cs", "2e", 0.2234, 0.25, 0.2698], ["Sc", "2e", 0.626, 0.25, 0.1526], ["Ge", "2e", 0.1278, 0.25, 0.559], ["Se", "2e", 0.1396, 0.25, 0.782], ["Se", "2e", 0.5976, 0.25, 0.9046], ["Se", "2e", 0.6695, 0.25, 0.4136]], "relaxed_in": "r²SCAN+rVV10", "starting_structure": "a calculated one from the Open Quantum Materials Database"}, "values": {"band_gap_eV": 1.53, "gap_type": "indirect", "valence_top_at": "near k = (0, 0.08, 0)", "conduction_bottom_at": "Γ", "least_direct_gap_eV": 1.58, "least_direct_gap_at": "Γ", "band_gap_with_spin_orbit_eV": 1.51}, "ground_state": {"method": "r²SCAN+rVV10", "program": "dft", "energy_above_hull_meV_per_atom": 11, "band_gap_eV": 1.21, "magnetic_order": "none"}, "notes_on_the_results": {"notes": ["At their nearest, the two edges' k-points lie 0.12 Å⁻¹ apart.", "The gap with spin–orbit coupling is HSE06's, less the 0.02 eV that the coupling takes from the gap in r²SCAN on this structure."]}, "run_times": {"this_property": ["HSE06 single point with band energies (12 atoms, 48 k-points, bands at 4 k-points): 30 s on 16 vCPUs (AMD EPYC).", "r²SCAN single point, 2 runs (12 atoms): 5 s (30 k-points) and 29 s (120 k-points) on 4 vCPUs (AMD EPYC).", "r²SCAN single point with band energies (12 atoms, 30 k-points, bands at 68 k-points): 11 s on 16 vCPUs (AMD EPYC).", "r²SCAN single point with band energies, 3 runs (12 atoms, 30 k-points): from 15 s to 17 s (both of those: bands at 15 k-points) on 4 vCPUs (AMD EPYC), summing to 48 s.", "r²SCAN+SOC single point with band energies (12 atoms, 30 k-points, with a search for the band edges over many further k-points): 15 s on 16 vCPUs (AMD EPYC).", "Together these used 20 vCPU-minutes.", "Of these, the runs added for a study of the band edges with spin–orbit coupling (methods run: r²SCAN, r²SCAN+SOC) used 12 vCPU-minutes.", "A calculation may also rest on runs that weren't added for it."]}}